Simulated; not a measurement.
{"film": "amorphous InGaZnO₄ of low density (5.24 g/cm³)", "defect": "one F in place of an O", "series": "F atoms in place of O in amorphous InGaZnO₄ of low density (5.24 g/cm³), from site to site", "method": "Plane-wave PAW DFT in our DFT code, at the one k-point (¼, ¼, ¼) and at the film's own fixed lattice. r²SCAN found the structures, with the middle of a smooth cutoff at 330 eV in the searches and then at 540 eV. HSE06, DD-PBE0 and HISS are single points at those structures, at 510 eV. DD-PBE0 has 1/ε∞ = 0.307 of exact exchange, by the film's calculated ε∞, and HISS is a double range-separated hybrid. An even number of electrons was relaxed without spin, and then tested for a lower magnetic state in r²SCAN, but not in the hybrids. \"HSE06, relaxed\" is no single point, but has each structure converged again in HSE06. At each charge DFT relaxed starting structures about the site. Where a first round of those gave a form of the wanted sort, with an even number of electrons, a learned potential proposed more. The lowest form of that sort was taken, which needn't be the lowest in the cell. Where hops were searched, it then settled, step by step, into any lower minimum that it reaches with its charge kept, either over less than 0.2 eV or, if that minimum is no hop away, by a way no higher than its lowest hop. The film wasn't annealed about it. At +1 it's the ion F⁻ at the chosen O's site, or within 2.5 Å of it. At −1, r²SCAN searched for a form that traps two further electrons on metals, of which one lies within 4.2 Å of that site or of the ion. Where there is none, or the level (+1/−1) lies over the conduction edge, it's a shallow donor as far as this search shows, and any such trap is at most metastable. Its starts had the ion at or beside its site, so that form and level are for an ion that has had no time to diffuse away. Parting into a neutral vacancy and a distant ion is often lower, and is estimated apart, where both were calculated. That adds the vacancy's formation energy to that of the added ion that is its cell's lowest in r²SCAN, with no interaction or barrier. Charge 0 wasn't searched, since all three traps of one electron that we tested gave it to the band in a larger cell. A formation energy has the Fermi level at the same method's conduction edge, counts F from ½F₂ and O from ½O₂ at rest, and has Kumagai and Oba's correction for a charge's images. A level (q/q′) is the Fermi level at which those charges' lowest forms tie. Unless they say otherwise, levels are counted from the same method's conduction edge in the perfect cell, with its atoms at rest, so a positive one is in the band. The valence edge is that cell's highest filled level, and a level under it means that the holes would rather be in the band. Two charges' forms may lie at different places, and what is calculated from both then includes the energy of that move. The edges are from a 2×2×2 mesh through Γ. Electrons that spread over more than a quarter of the atoms are the band's, and give no value. Atoms' charges and spins, lengths and harmonic wavenumbers are r²SCAN's, the last with all but the defect's own atoms held. A free energy adds the ideal gases, those atoms' modes and an O₂'s spin states, less the chosen O's three modes for each O of the film that those atoms include or replace, and no other change in the film's vibrations or edges. To see whether the glass itself had relaxed, each of r²SCAN's forms was undone and relaxed, which can miss a gain. A form one hop away wasn't, and may include one. It's the end of a hop that was recorded, and others may end lower. In, Ga and Zn count as bonded to O, F or N within 2.65, 2.35 and 2.5 Å, and to Cl within 0.35 more. Two anions are bonded within 2.1 Å, or 2.3 with Cl. A metal's count of O leaves out an added O₂. Its bond to O is broken or made if it passes that length by 0.15 Å on both sides. Coordinates are in Å from the middle of the defect's anions, or from the O that has most of a lone hole, as are a form's distances to the chosen site and to other forms. The film's change leaves out any atom that is added or taken out, with its bonds.", "film's_making": "The film is modelled by 8 cubic, periodic and stoichiometric cells of 168 atoms, with no surface and no hydrogen of their own. A learned potential cooled each from a melt, at 10 K/ps from 1,900 to 700 K, in a swollen box that it then released, which left it less dense, with wider voids. r²SCAN relaxed the cells to zero pressure, though a cube keeps a shear stress of about 1 GPa, and aged them: it put a vacancy (neutral, and +2) or a proton at each O, or a hydride beside each metal atom, relaxed, undid that and relaxed again, and kept any form that was over 0.04 eV lower with no O–O or metal–metal bond. A wider search can still find lower ones. A sputtered or ALD film isn't made so, and its structure may differ.", "known_errors": "At 30 sites of ten such defects in three compositions, r²SCAN's search was repeated with up to twice the starts and other random shakes. Of their 55 forms, 51 kept their energy within 0.05 eV. The other four differed by 0.3 to 0.5 eV (20 to 35% of r²SCAN's mean gap), two each way, so a search can miss a lower form. The two that fell were among the five traps beside F or Cl, so the level (+1/−1) may well be too high, there by 0.15 eV. In cells four times as large, relaxed again in r²SCAN at the lower cutoff and with no new search, 55 formation energies moved by 0.13 eV, and 39 levels by 0.12 (root mean squares; both about 9% of that gap). Those of charged added O, of two holes and of two trapped electrons moved by up to 0.5. At the same structures, 16 r²SCAN levels differed in VASP by 0.04 eV, and 47 formation energies by 0.08 (root mean squares; 3 and 6% of that gap). From each method's conduction edge, 27 two-electron levels of added O, and of N, F or Cl in an O's place, lay on average 0.60 eV higher in r²SCAN than in the RPA with G₀W₀'s edge, and 0.42 higher in HSE06 (20 and 14% of G₀W₀'s gap). DD-PBE0's and HISS's differed from the RPA's by 2 and 4% of it (root mean squares).", "lab_check": "No energy or level of this defect in an amorphous film was compared with a measurement, so those and their trends with composition are unchecked. In crystals, the enthalpies of making ZnF₂ and GaF₃ from their metals' oxides and F₂, with O₂ given off, were compared with measured ones, at 298 K and with r²SCAN's harmonic modes. HSE06's were 2.5% off (0.05 eV for each F; a root mean square), within our bar of 0.2 eV, r²SCAN's and DD-PBE0's 3%, and HISS's 6%. In crystalline In₂O₃ and ZnO, r²SCAN's search found no form that traps further electrons. That agrees with measured films of In₂O₃ and (Mg,Zn)O, in which F is a shallow donor, though most of their F gives no carrier. HSE06's gap of amorphous InGaZnO₄ is 21% under measured ones, and DD-PBE0's and HISS's are 8 to 9% over.", "cell": {"atoms": "In24 Ga24 Zn24 O96", "side_Å": 13.19, "film's_density_g/cm³": 5.24}, "site": "cell 5, site 151 (Ga2Zn), an O that was chosen at random, apart from its cell's others", "that_O_in_the_perfect_film": {"its_metals_(and_how_many_O_each_has)": "Ga at 1.84 Å (4 O), Ga at 1.84 Å (5 O), Zn at 2.04 Å (4 O)", "Bader_charge_e": -1.31, "electron's_potential_energy_over_the_mean_at_O_eV": -0.25, "atoms_within_3.5_Å_of_it_xyz": "O 0.00 0.00 0.00; Ga -1.57 0.28 -0.92; Ga 0.51 0.48 1.71; Zn 1.32 0.37 -1.51; O 0.45 2.12 -1.95; O -2.10 2.00 -0.76; O -0.08 2.52 1.70; O 1.37 -1.33 -2.41; O 1.32 -1.24 2.51; O -1.48 -0.46 -2.68; O -0.89 0.15 3.01; O -3.08 -0.73 -0.54; O 2.28 1.17 2.03; In -0.55 3.35 -0.38; O 3.02 1.21 -1.26; O -0.48 -3.38 0.69"}, "cell's_gap_eV": {"r²SCAN": 1.35, "HSE06": 2.49, "DD-PBE0": 3.74, "HISS": 3.38, "HSE06, relaxed": 2.54}, "calculated_static_permittivity_in_the_correction": 10.0, "charges": [{"charge": "+1", "starting_structures": "24", "it_is": "a fluoride ion", "its_anions": [{"atom": "F", "its_metals_(and_how_many_O_each_has)": "Ga at 1.91 Å (4 O), Ga at 1.99 Å (4 O)", "Bader_charge_e": -0.79}], "from_the_chosen_site_Å": 0.3, "film's_change": {"furthest_move": "O by 0.68 Å", "move_over_0.5_Å": "1 O and 1 Zn", "bonds_broken": "1 In–O", "bonds_made": "1 Ga–O"}, "atoms_within_3.5_Å_xyz": "F 0.00 0.00 0.00; Ga 0.72 0.65 1.65; Ga -1.27 0.55 -1.43; O 0.24 1.69 -2.07; Zn 1.73 0.48 -2.25; O 1.51 -1.07 2.31; O -1.95 2.10 -0.75; O -0.70 0.28 2.87; O -2.80 -0.49 -0.94; O 0.13 2.59 1.52; O -1.28 -0.50 -3.03; O -0.29 -3.30 0.43; O 2.50 1.31 1.81; O 1.57 -1.34 -2.67", "its_own_atoms'_wavenumbers_cm⁻¹": [423, 259, 176], "formation_energy_eV": {"r²SCAN": -0.56, "HSE06": -0.37, "DD-PBE0": 0.12, "HISS": -0.04, "HSE06, relaxed": -0.34}, "of_which_the_images'_correction_in_r²SCAN_eV": 0.13, "to_add_for_a_free_energy_eV": {"against": "1 bar of F₂ and 0.2 bar of O₂", "100 °C": -0.07}}, {"charge": "−1", "starting_structures": "41, of which 22 shared their charge with a band, or had no bond to hold it", "it_is": "a fluoride ion, with two electrons trapped near it", "its_anions": [{"atom": "F", "its_metals_(and_how_many_O_each_has)": "Ga at 1.88 Å (4 O), In at 2.37 Å (5 O)", "Bader_charge_e": -0.81}], "trapped_electrons": {"of_the_highest_filled_level": "Ga with 3 O has 28% (and gains 0.86 e), Zn with 3 O has 17% (and gains 0.33 e)", "closest_of_those_metals": "Ga–Zn at 2.46 Å, against 3.32 in the perfect film"}, "from_the_chosen_site_Å": 1.89, "film's_change": {"furthest_move": "O by 1.42 Å", "move_over_0.5_Å": "6 O, 1 Zn and 1 Ga", "bonds_broken": "1 In–O and 1 Ga–O", "bonds_made": "1 In–O and 1 Ga–O"}, "atoms_within_3.5_Å_xyz": "F 0.00 0.00 0.00; Ga -0.02 1.15 -1.49; In -1.01 0.50 2.09; O -0.53 2.62 -0.47; O -1.78 0.59 -1.96; O -0.44 -1.53 2.25; Ga -0.50 -2.70 0.86; Ga 2.54 0.65 1.19; O 1.13 0.75 2.61; O -1.49 -2.54 -0.67; O 0.29 -0.09 -3.03; O 1.31 -2.78 0.32; O -2.86 0.66 0.96; In -1.12 -1.64 -2.46; Zn 2.90 0.83 -1.23; O 1.55 2.16 -1.94; Ga -3.27 0.80 -0.87", "its_own_atoms'_wavenumbers_cm⁻¹": [442, 200, 192], "trapped_electrons'_Kohn–Sham_level_from_the_conduction_edge_eV": {"r²SCAN": -0.39, "HSE06": -1.02, "DD-PBE0": -2.11, "HISS": -1.56, "HSE06, relaxed": -1.06}, "formation_energy_eV": {"r²SCAN": 0.66, "HSE06": 0.55, "DD-PBE0": 0.06, "HISS": 0.31, "HSE06, relaxed": 0.52}, "of_which_the_images'_correction_in_r²SCAN_eV": 0.16, "to_add_for_a_free_energy_eV": {"against": "1 bar of F₂ and 0.2 bar of O₂"}}], "between_the_charges'_forms_in_r²SCAN_Å": {"+1 and −1": 1.7}, "levels_from_the_conduction_edge_eV": {"(+1/−1)": {"r²SCAN": 0.61, "HSE06": 0.46, "DD-PBE0": -0.03, "HISS": 0.17, "HSE06, relaxed": 0.43}}, "stablest_of_these_charges_at_the_conduction_edge,_before_any_hop": {"r²SCAN": "+1", "HSE06": "+1", "DD-PBE0": "−1", "HISS": "+1", "HSE06, relaxed": "+1"}, "those_methods_agree_on_it": false, "formation_energy_of_this_site's_bare_vacancy,_before_any_settling_elsewhere,_by_charge_eV": {"+2": {"r²SCAN": 4.19, "HSE06": 4.31, "DD-PBE0": 5.33, "HISS": 5.22, "HSE06, relaxed": 4.36}, "0": {"r²SCAN": 3.52, "HSE06": 3.35, "DD-PBE0": 3.43, "HISS": 3.74, "HSE06, relaxed": 3.34}}, "energy_of_filling_it_from_½F₂,_with_electrons_at_the_conduction_edge_eV": {"from charge 0 to +1": {"r²SCAN": -4.07, "HSE06": -3.72, "DD-PBE0": -3.3, "HISS": -3.78, "HSE06, relaxed": -3.68}, "from charge +2 to +1": {"r²SCAN": -4.75, "HSE06": -4.68, "DD-PBE0": -5.21, "HISS": -5.26, "HSE06, relaxed": -4.7}}, "if_it_parts_into_that_vacancy_and_a_distant_ion": {"added_ions_compared_in_this_cell": 2, "formation_energy_of_the_lowest_at_−1_eV": {"r²SCAN": -3.33, "HSE06": -3.31, "DD-PBE0": -3.91, "HISS": -3.95, "HSE06, relaxed": -3.34}, "its_sum_with_the_neutral_vacancy's_eV": {"r²SCAN": 0.18, "HSE06": 0.03, "DD-PBE0": -0.48, "HISS": -0.2, "HSE06, relaxed": 0.01}, "that_sum_over_the_searched_form_at_−1_eV": {"r²SCAN": -0.48, "HSE06": -0.51, "DD-PBE0": -0.54, "HISS": -0.51, "HSE06, relaxed": -0.51}, "level_(+1/−1)_with_that_sum,_from_the_conduction_edge_eV": {"r²SCAN": 0.37, "HSE06": 0.2, "DD-PBE0": -0.3, "HISS": -0.08, "HSE06, relaxed": 0.17}}, "notes": ["At charge −1, in r²SCAN, the highest filled level lies within 0.55 eV of the conduction edge, so in a larger cell the band may take its electrons.", "At charge −1 the ion lies 1.9 Å from its site, so that form may be better seen as an added ion near a neutral vacancy.", "In r²SCAN, HSE06, HISS and relaxed HSE06 it's a shallow donor here, unless the ion can leave its site behind, and this form at −1 is at most metastable."], "note_on_the_runs": "A run of rough relaxations has up to four, with the time of all and the steps of the longest.", "run_times": ["rough r²SCAN relaxations of a search, in our DFT code, 28 runs (168 atoms): 80 to 2,915 s each on 4 vCPUs (AMD EPYC, Intel Xeon).", "relaxations with a learned potential, and not DFT (168 atoms): 7 s on one shared H100.", "r²SCAN relaxation and single point, in our DFT code, 3 runs (168 atoms): 191 to 373 s each on 8 vCPUs (AMD EPYC, Intel Xeon).", "single points in HSE06, DD-PBE0, HISS, with the search for lower states, in our DFT code, 2 runs (168 atoms): 48 to 66 s each on one H100.", "HSE06 relaxation and single point, in our DFT code, 2 runs (168 atoms): 24 to 25 s each on one H100.", "r²SCAN force constants by finite differences, in our DFT code, 3 runs (168 atoms): 340 to 710 s each on 8 vCPUs (AMD EPYC, Intel Xeon).", "the molecule F₂ in each method, with its modes, in our DFT code (2 atoms): 117 s on 8 vCPUs (AMD EPYC).", "the molecule O₂ in each method, in our DFT code (2 atoms): 46 s on one H200.", "rough r²SCAN relaxations of a search, in our DFT code (168 atoms): 62 s on 8 vCPUs (AMD EPYC).", "single points in HSE06, DD-PBE0, HISS, with the search for lower states, in our DFT code (168 atoms): 46 s on one H200.", "HSE06 relaxation and single point, in our DFT code (168 atoms): 27 s on one H200.", "single points in r²SCAN, HSE06, DD-PBE0, HISS, with the search for lower states, in our DFT code (168 atoms): 127 s on one H200.", "single points in HSE06, with the search for lower states, in our DFT code (168 atoms): 38 s on one H200."]}